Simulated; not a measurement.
{"formula": "LiAgSr2Br6", "space_group": "R3", "property": "spin–orbit splittings at the band edges", "method": {"name": "r²SCAN with spin–orbit coupling", "program": "dft", "known_error": "In our tests on 11 semiconductors with no atom heavier than tellurium, r²SCAN's split-off energies were typically 5% under the measured ones (in Carrier and Wei, arXiv:cond-mat/0403409), while its gaps are usually too narrow, and its spin splittings have had only one test against measurement (Sakano et al., arXiv:1205.3005)."}, "notes": ["The bands, and so the gap, were made self-consistent with spin–orbit coupling, with no atom moved.", "Coordinates of k are in the reciprocal axes of the conventional cell.", "The remaining notes are on the crystal's structure and ground state.", "r²SCAN+rVV10 puts Cu's and Ag's filled d levels too high, so such a compound's gap is typically 1 to 2 eV too narrow, and can close."], "values": {"r²SCAN_gap_without_the_coupling_eV": 3.77, "r²SCAN_gap_with_the_coupling_eV": 3.75, "valence_top_at": "near k = (0, 0, 0.13)", "conduction_bottom_at": "Γ", "valence_spin_splitting_meV": 1, "conduction_spin_splitting_meV": 0, "conduction_spin_splitting_coefficient_α_eV_Å": "under 0.05"}, "structure": {"cell": {"a": 7.331, "c": 19.597}, "sites": [["Li", "3a", 0, 0, 0], ["Ag", "3a", 0, 0, 0.5012], ["Sr", "3a", 0, 0, 0.1995], ["Sr", "3a", 0, 0, 0.6971], ["Br", "9b", -0.0031, 0.377, 0.2607], ["Br", "9b", 0.0142, 0.6298, 0.7576]], "relaxed_in": "r²SCAN+rVV10", "starting_structure": "a calculated one from the Alexandria database"}, "ground_state": {"method": "r²SCAN+rVV10", "program": "dft", "energy_above_hull_meV_per_atom": 53, "magnetic_order": "none"}, "notes_on_the_results": {"notes": ["Without the coupling, neither edge is a threefold level that lies clear of the other bands, so no split-off energy is given.", "Spins at the valence edge: the band's two branches lie within 1 meV of each other. The edge lies 0.040 Å⁻¹ from Γ, where time reversal makes them meet, and 3.4 meV higher than the band there. That is more than the splitting, so the edge has been moved by something else, and no linear coefficient describes it.", "Spins at the conduction edge: the band's two branches lie within 1 meV of each other. Near Γ they have no splitting that is linear in k, or one with a coefficient under 0.05 eV Å. The fit gives about 0.009, which is too small to be resolved here."]}, "run_times": {"this_property": ["r²SCAN single point, 2 runs (10 atoms): 11 s (50 k-points) and 19 s (5×5×5 k-mesh) on 4 vCPUs (Intel Xeon).", "r²SCAN single point with band energies, 3 runs (10 atoms, 50 k-points): from 9 s (bands at 3 k-points) to 25 s (bands at 40 k-points) on 4 vCPUs (Intel Xeon), summing to 47 s.", "r²SCAN+SOC single point with band energies (10 atoms, 50 k-points, with a search for the band edges over many further k-points): 46 s on 16 vCPUs (Intel Xeon).", "Together these used 17 vCPU-minutes."]}}